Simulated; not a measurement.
{"formula": "CuFeS2", "space_group": "I-42d", "property": "the gap and the moments in a hybrid functional", "method": {"name": "a hybrid functional, starting from the crystal as relaxed in r²SCAN", "program": "dft", "settings": {"hybrid": "r2SCAN0"}, "run_in": "r²SCAN0", "as_run": ["The DFT code calculated the crystal as relaxed in r²SCAN, with no atom moved and in its magnetic order, in r²SCAN0, which has 25% exact exchange at every range, with the rest of exchange and correlation from r²SCAN."], "in_general": "Bands and any moments are made self-consistent in the hybrid from the ground state's magnetic order, with atoms held and without spin–orbit coupling. The less a crystal screens, the more exact exchange it needs. In our tests against 125 nonmagnetic solids' measured gaps, HSE06 was mostly nearer where PBE0 gave under 5 eV, which averaged 0.5 too wide. PBE0 was nearer above. Beyond 6.5 eV both fell short. The DFT code gives the levels and the moments, and our own scripts find the band edges among them."}, "notes": ["The DFT code calculated the crystal as relaxed in r²SCAN, with no atom moved and in its magnetic order, in r²SCAN0, which has 25% exact exchange at every range, with the rest of exchange and correlation from r²SCAN."], "structure": {"cell": {"a": 5.262, "c": 10.398}, "sites": [["Cu", "4a", 0, 0, 0], ["Fe", "4b", 0, 0, 0.5], ["S", "8d", 0.2548, 0.25, 0.125]], "relaxed_in": "r²SCAN", "starting_structure": "a measured one from the Crystallography Open Database"}, "values": {"band_gap_by_r²SCAN0_in_eV": 2.62}, "notes_on_the_results": {"notes": ["Band gap (r²SCAN0): 2.62 eV, indirect, from the zone-boundary point k = (0.5, 0.5, 0) to the zone-boundary point k = (0.5, 0, 0.5). The least direct gap is 2.73 eV, at the zone-boundary point k = (0.5, 0.5, 0). r²SCAN's own gap is 0.48 eV, from the zone-boundary point k = (0.5, 0.5, 0) to the zone-boundary point k = (0, 0, 1), and its least direct gap is 0.71 eV. Here k is in the reciprocal axes of the conventional cell.", "Moments in r²SCAN0: Fe 3.79 (3.36 before) μB, with a net moment of 0.00 μB per formula unit."]}, "run_times": {"this_calculation": ["r²SCAN0 single point (8 atoms, 75 k-points, spin-polarised): 57 s on 16 vCPUs (Intel Xeon).", "r²SCAN0 single point with band energies (8 atoms, 75 k-points, bands at 6 k-points, spin-polarised): 2.3 min on 16 vCPUs (Intel Xeon).", "Together these used 52 vCPU-minutes."]}}